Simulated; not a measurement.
{"series": "The ions of Mo(NtBu)ₙCl2, in the gas", "what_changes": "the number of NtBu ligands, n", "about": "These values are gathered from the members' own records, and the series may have further members that aren't given here. A pair of members is compared in the methods that have both. The methods disagree on it if two put it in opposite orders, each by more than any stated margin, and it's otherwise too close to tell if one is within that margin. Signs are counted likewise. A percentage is null where the mean size is within the margin. Agreement between methods doesn't show that they're right.", "quantities": [{"quantity": "the vertical ionisation energy, in eV", "methods_and_checks": ["Single points in PySCF, in a triple-zeta basis with diffuse functions (quadruple zeta for CCSD(T)), on ωB97X-D3(BJ) structures, with a shared spin–orbit shift and, unless the value is vertical, zero-point energy. A member may never have been made. The check that follows covers only the members that are marked as within it. On 24 measured vertical ionisation energies of transition metals' compounds (d⁰ and d¹⁰ halides and oxides, metallocenes and two carbonyls), ωB97M-V is off by a mean of 0.22 eV (2.3%), which passes the limit of 5% that was set beforehand, as do its trends."], "members": [{"member": "MoCl2", "ωB97M-V": 8.88, "PBE0-D3(BJ)": 8.83, "r²SCAN-D4": 8.67, "B2GP-PLYP-D3(BJ)": 8.73, "CCSD(T)": 8.78}, {"member": "Mo(NtBu)Cl2", "note": "In the reference determinant of B2GP-PLYP-D3(BJ), Mo(NtBu)Cl2⁺ at the neutral's structure is a mixture of spins (⟨S²⟩ is 0.96, against 0.75 for a pure doublet), which makes B2GP-PLYP-D3(BJ) less sure.", "ωB97M-V": 8.3, "PBE0-D3(BJ)": 8.15, "r²SCAN-D4": 7.9, "B2GP-PLYP-D3(BJ)": 8.1}, {"member": "Mo(NtBu)2Cl2", "note": "In the reference determinant of B2GP-PLYP-D3(BJ), Mo(NtBu)2Cl2⁺ at the neutral's structure is a mixture of spins (⟨S²⟩ is 1.05, against 0.75 for a pure doublet), which makes B2GP-PLYP-D3(BJ) less sure.", "ωB97M-V": 8.91, "PBE0-D3(BJ)": 8.63, "r²SCAN-D4": 8.45, "B2GP-PLYP-D3(BJ)": 9.38}], "agreement": {"margin": 0.05, "all methods": {"on_each_member's_sign": {"agree": 3, "disagree": 0}, "on_each_pair's_order": {"agree": 2, "disagree": 1}}, "PBE0-D3(BJ) against ωB97M-V": {"on_each_member's_sign": {"agree": 3, "disagree": 0}, "on_each_pair's_order": {"agree": 2, "disagree": 0, "too_close_to_tell": 1}, "mean_difference": -0.16, "mean_absolute_difference_as_percent_of_the_mean_size": 1.8, "mean_absolute_difference_in_changes_between_members_as_percent_of_their_mean_size": 37.7}, "r²SCAN-D4 against ωB97M-V": {"on_each_member's_sign": {"agree": 3, "disagree": 0}, "on_each_pair's_order": {"agree": 2, "disagree": 0, "too_close_to_tell": 1}, "mean_difference": -0.357, "mean_absolute_difference_as_percent_of_the_mean_size": 4.1, "mean_absolute_difference_in_changes_between_members_as_percent_of_their_mean_size": 41.0}, "B2GP-PLYP-D3(BJ) against ωB97M-V": {"on_each_member's_sign": {"agree": 3, "disagree": 0}, "on_each_pair's_order": {"agree": 2, "disagree": 0, "too_close_to_tell": 1}, "mean_difference": 0.04, "mean_absolute_difference_as_percent_of_the_mean_size": 3.1, "mean_absolute_difference_in_changes_between_members_as_percent_of_their_mean_size": 109.8}}}, {"quantity": "the adiabatic ionisation energy, in eV", "methods_and_checks": ["Single points in PySCF, in a triple-zeta basis with diffuse functions (quadruple zeta for CCSD(T)), on ωB97X-D3(BJ) structures, with a shared spin–orbit shift and, unless the value is vertical, zero-point energy. A member may never have been made. Each ion has the lowest form that any start reached. Other isomers weren't searched for, and may lie lower. The check that follows covers only the members that are marked as within it. On 23 measured adiabatic ionisation energies of transition metals' compounds (small oxides, carbonyls, Cp compounds and three monofluorides), ωB97M-V is off by a mean of 0.22 eV (2.9%), which passes the limit of 5% that was set beforehand, as do its trends."], "members": [{"member": "MoCl2", "ωB97M-V": 8.69, "PBE0-D3(BJ)": 8.64, "r²SCAN-D4": 8.52, "B2GP-PLYP-D3(BJ)": 8.56, "CCSD(T)": 8.62}, {"member": "Mo(NtBu)Cl2", "ωB97M-V": 7.97, "PBE0-D3(BJ)": 7.83, "r²SCAN-D4": 7.63, "B2GP-PLYP-D3(BJ)": 7.7}, {"member": "Mo(NtBu)2Cl2", "note": "In the reference determinant of B2GP-PLYP-D3(BJ), Mo(NtBu)2Cl2⁺ is a mixture of spins (⟨S²⟩ is 1.08, against 0.75 for a pure doublet), which makes B2GP-PLYP-D3(BJ) less sure.", "ωB97M-V": 8.23, "PBE0-D3(BJ)": 7.96, "r²SCAN-D4": 7.82, "B2GP-PLYP-D3(BJ)": 8.7}], "agreement": {"margin": 0.05, "all methods": {"on_each_member's_sign": {"agree": 3, "disagree": 0}, "on_each_pair's_order": {"agree": 2, "disagree": 1}}, "PBE0-D3(BJ) against ωB97M-V": {"on_each_member's_sign": {"agree": 3, "disagree": 0}, "on_each_pair's_order": {"agree": 3, "disagree": 0}, "mean_difference": -0.153, "mean_absolute_difference_as_percent_of_the_mean_size": 1.8, "mean_absolute_difference_in_changes_between_members_as_percent_of_their_mean_size": 30.6}, "r²SCAN-D4 against ωB97M-V": {"on_each_member's_sign": {"agree": 3, "disagree": 0}, "on_each_pair's_order": {"agree": 3, "disagree": 0}, "mean_difference": -0.307, "mean_absolute_difference_as_percent_of_the_mean_size": 3.7, "mean_absolute_difference_in_changes_between_members_as_percent_of_their_mean_size": 33.3}, "B2GP-PLYP-D3(BJ) against ωB97M-V": {"on_each_member's_sign": {"agree": 3, "disagree": 0}, "on_each_pair's_order": {"agree": 2, "disagree": 1}, "mean_difference": 0.0233, "mean_absolute_difference_as_percent_of_the_mean_size": 3.5, "mean_absolute_difference_in_changes_between_members_as_percent_of_their_mean_size": 102.8}}}, {"quantity": "the adiabatic electron affinity, in eV", "methods_and_checks": ["Single points in PySCF, in a triple-zeta basis with diffuse functions (quadruple zeta for CCSD(T)), on ωB97X-D3(BJ) structures, with a shared spin–orbit shift and, unless the value is vertical, zero-point energy. A member may never have been made. Each ion has the lowest form that any start reached. Other isomers weren't searched for, and may lie lower. The check that follows covers only the members that are marked as within it. On 36 measured adiabatic electron affinities of transition metals' compounds (mostly oxides and carbonyls, with only two halides), ωB97M-V is off by a mean of 0.20 eV (9.8%), which passes the limit of 12% that was set beforehand, as do its trends."], "members": [{"member": "MoCl2", "ωB97M-V": 2.35, "PBE0-D3(BJ)": 2.38, "r²SCAN-D4": 2.34, "B2GP-PLYP-D3(BJ)": 2.36, "CCSD(T)": 2.45}, {"member": "Mo(NtBu)Cl2", "note": "The methods disagree on the spin of Mo(NtBu)Cl2⁻: the quartet is lower in PBE0-D3(BJ) and r²SCAN-D4, by up to 0.05 eV. The relaxed Mo(NtBu)Cl2⁻ is taken as the doublet in every method.", "ωB97M-V": 1.59, "PBE0-D3(BJ)": 1.36, "r²SCAN-D4": 1.36, "B2GP-PLYP-D3(BJ)": 1.55}, {"member": "Mo(NtBu)2Cl2", "ωB97M-V": 1.81, "PBE0-D3(BJ)": 1.59, "r²SCAN-D4": 1.52, "B2GP-PLYP-D3(BJ)": 1.29}], "agreement": {"margin": 0.05, "all methods": {"on_each_member's_sign": {"agree": 3, "disagree": 0}, "on_each_pair's_order": {"agree": 2, "disagree": 1}}, "PBE0-D3(BJ) against ωB97M-V": {"on_each_member's_sign": {"agree": 3, "disagree": 0}, "on_each_pair's_order": {"agree": 3, "disagree": 0}, "mean_difference": -0.14, "mean_absolute_difference_as_percent_of_the_mean_size": 8.3, "mean_absolute_difference_in_changes_between_members_as_percent_of_their_mean_size": 34.2}, "r²SCAN-D4 against ωB97M-V": {"on_each_member's_sign": {"agree": 3, "disagree": 0}, "on_each_pair's_order": {"agree": 3, "disagree": 0}, "mean_difference": -0.177, "mean_absolute_difference_as_percent_of_the_mean_size": 9.2, "mean_absolute_difference_in_changes_between_members_as_percent_of_their_mean_size": 36.8}, "B2GP-PLYP-D3(BJ) against ωB97M-V": {"on_each_member's_sign": {"agree": 3, "disagree": 0}, "on_each_pair's_order": {"agree": 2, "disagree": 1}, "mean_difference": -0.183, "mean_absolute_difference_as_percent_of_the_mean_size": 9.9, "mean_absolute_difference_in_changes_between_members_as_percent_of_their_mean_size": 69.7}}}, {"quantity": "the peak of the total cross section for ionisation by electrons, in Å²", "methods_and_checks": ["The binary-encounter-Bethe (BEB) model, on PySCF's Hartree–Fock orbitals with its threshold moved to DFT's ionisation energy, or on G₀W₀'s levels from ωB97X-D3(BJ). Both have core potentials beyond Ne. On 1 measured peak cross section of a transition metal's compound, BEB on Hartree–Fock's levels is off by 0.30 Å² (2.0%), but that is too few to judge."], "members": [{"member": "MoCl2", "BEB on Hartree–Fock's levels": 11.1, "BEB on G₀W₀'s levels": 12.7}, {"member": "Mo(NtBu)Cl2", "BEB on Hartree–Fock's levels": 22.0, "BEB on G₀W₀'s levels": 25.5}, {"member": "Mo(NtBu)2Cl2", "BEB on Hartree–Fock's levels": 33.7, "BEB on G₀W₀'s levels": 39.1}], "agreement": {"BEB on G₀W₀'s levels against BEB on Hartree–Fock's levels": {"on_each_member's_sign": {"agree": 3, "disagree": 0}, "on_each_pair's_order": {"agree": 3, "disagree": 0}, "mean_difference": 3.5, "mean_absolute_difference_as_percent_of_the_mean_size": 15.7, "mean_absolute_difference_in_changes_between_members_as_percent_of_their_mean_size": 16.8}}}, {"quantity": "the mean static electronic polarisability, in Å³", "methods_and_checks": ["ωB97M-V without its VV10 term, in PySCF, with all electrons in x2c-TZVPPall and diffuse functions. The polarisability is the electronic part alone, from the dipole in small static fields. The check that follows covers only the members that are marked as within it. On 16 measured polarisabilities (of hydrides, halides, three metallocenes and OsO4), ωB97M-V is off by a mean of 0.31 Å³ (3.6%), which passes the limit of 6% that was set beforehand, as do its trends."], "members": [{"member": "MoCl2", "ωB97M-V": 10.7}, {"member": "Mo(NtBu)Cl2", "ωB97M-V": 19.5}, {"member": "Mo(NtBu)2Cl2", "ωB97M-V": 28.4}]}]}